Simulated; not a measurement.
{"formula": "RuZn5", "space_group": "Cmmm", "property": "orbital make-up of the electronic states", "method": {"name": "r²SCAN, with Löwdin's projections of the states", "program": "our DFT code", "known_error": "In our tests on 61 crystals, our DFT code and VASP agreed within 0.05 eV on a centre and 1 point on a share nine times in ten, but another choice of orbitals often changes a share by 10 to 60% of itself, and typically moves a centre by 0.1 eV, or by 0.3 for an early metal's d and 0.7 for a metal's p."}, "notes": ["Our DFT code projects the states on free atoms' orbitals, made orthogonal by Löwdin's method, and our own script averages over energy, so counts and shares are approximate.", "A shell's centre is the mean energy of the middle 80% of its filled states, over all its element's atoms, and its marks are the means around their 10% and 90% points. Its count includes its share of the bonds, so a formally empty shell has one too.", "In our tests against measurement (in arXiv:1505.05245 and arXiv:2007.11150), r²SCAN put the d states of Zn and Cd 1.6 to 3.2 eV too high.", "Energies are from the Fermi level, and states are counted down to −12 eV, or −17 for Zn 3d. A shell may have gaps between its marks, so its centre is a mean and needn't be a level. Weight in a distant band can pull a mark far out, and the centre too.", "Densities of states are of both spins, and are converged to about 5%, except beside narrow peaks and in dips. Those at the Fermi level are averaged over about 0.1 eV, so beside a steep edge they take in its tail.", "The remaining notes are on the crystal's structure and ground state.", "r²SCAN can give a metal moments that are too large, or that the real one lacks, and can choose the wrong order."], "caution": "Some of these results are doubtful; see the notes after them.", "structure": {"cell": {"a": 3.736, "b": 11.796, "c": 3.722}, "sites": [["Ru", "2a", 0, 0, 0], ["Zn", "2c", 0.5, 0, 0.5], ["Zn", "4i", 0, 0.3353, 0], ["Zn", "4j", 0, 0.1666, 0.5]], "relaxed_in": "r²SCAN", "starting_structure": "a calculated one from the Alexandria database"}, "values": {"filled_shells": {"Ru 4d": {"electrons_per_atom": 8.0, "centre_eV": -2.35, "lower_mark_eV": -5.2, "upper_mark_eV": -0.9}, "Zn 3d": {"electrons_per_atom": 10.0, "centre_eV": -7.81, "lower_mark_eV": -8.5, "upper_mark_eV": -7.2}}, "states_at_the_fermi_level_per_eV_per_atom": 0.34, "mean_states_per_eV_per_atom_in_ranges_from_the_fermi_level": {"−1.5 to 0 eV": 0.38, "−0.3 to 0 eV": 0.3, "0 to 0.3 eV": 0.4, "0 to 1.5 eV": 0.32}, "shares_at_the_fermi_level_percent": {"Ru 4d": 42, "Zn 3d": 2, "the rest": 56}, "states_at_the_fermi_level_per_eV_per_atom_of_its_element": {"Ru 4d": 0.85, "Zn 3d": 0.008}}, "ground_state": {"method": "r²SCAN", "program": "our DFT code", "energy_above_hull_meV_per_atom": 66, "magnetic_order": "antiferromagnetic", "kind_of_order_is_decided_in_this_method": false}, "notes_on_the_results": {"notes": ["Within 1.5 eV of the Fermi level the density of states, per eV and atom and averaged over about 0.1 eV, is highest (0.58) at −1.40 eV. Within 1.5 eV of the Fermi level it is lowest (0.18) at the upper end of that range.", "The rest of the states lies in shells that aren't named, such as most elements' outer s, or in no orbital, as between the atoms. At the Fermi level it is so large that the named shells are a poor description. Most metals' empty p shells aren't projected on, so their neighbours' counts and shares take in part of that weight.", "The remaining notes are on the crystal's structure and ground state.", "Another structure of this formula, one from Alexandria in space group Immm, lies 38 meV per atom below the crystal.", "The magnetic order is undecided, since the lowest states are too close to rank with confidence.", "The ground state leaves out spin–orbit coupling, which is strong on Ru, and can change or remove the moments, and with them the order and any gap."]}, "run_times": {"this_property": ["Our DFT code, r²SCAN single point with density of states (12 atoms, 300 k-points, 1,944-point k-mesh for the density of states, spin-polarised): 62 s on 16 vCPUs (Intel Xeon)."]}}